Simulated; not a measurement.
{"formula": "CrPd5As", "space_group": "P4/mmm", "property": "surface energy and work function", "of": {"face": "(0 0 1)", "terminations": ["As, with 2 Pd at 1.52 Å beneath it as cut", "2 Pd, with CrPd at 1.97 Å beneath it as cut"]}, "method": {"name": "r²SCAN on a slab", "program": "dft", "known_error": "In our r²SCAN tests on four faces of Fe and Ni, work functions were 0.25 to 1.0 eV too low, and Fe's mean surface energy matched measurement; other magnets' are untested."}, "notes": ["The slab was started in the crystal's magnetic order, and no other was tried at the face.", "The surface stress is rough: in our test on one face of a metal, it went from 0.8 to 1.9 N/m with the mesh and the thickness.", "The moments are sizes, for each element's outermost atoms, however deep those lie. Each is within a sphere whose radius is about 0.4 of its atom's shortest bond, so a change in that bond at the face changes the value by that alone.", "The cut breaks 25.6 Pd–As (2.49 Å) and 12.8 Pd–Pd (3.04 Å) bonds per nm², for the two new faces together.", "The slab's two sides differ, so its energy and stress are their means, and any pair of numbers is in the order of the terminations.", "The slab is bare and stoichiometric. A learned potential (PET-OMat) chose its cut and starting positions, from which r²SCAN relaxed it, with its middle held. A reconstruction may have been missed, and no other thickness was tried.", "The remaining notes are on the crystal's structure and ground state.", "r²SCAN can give a metal moments that are too large, or that the real one lacks, and can choose the wrong order."], "structure": {"cell": {"a": 3.954, "c": 6.969}, "sites": [["Cr", "1a", 0, 0, 0], ["Pd", "1c", 0.5, 0.5, 0], ["Pd", "4i", 0, 0.5, 0.282], ["As", "1d", 0.5, 0.5, 0.5]], "relaxed_in": "r²SCAN", "starting_structure": "a calculated one from the Open Quantum Materials Database", "slab": {"atoms": 28, "thickness_A": 13.9, "surface_cell": {"a": 5.59, "b": 5.59, "gamma": 90.0}}}, "values": {"mean_surface_energy_J_per_m2": 1.35, "work_function_eV": [4.79, 4.88], "mean_tensile_surface_stress_averaged_over_directions_N_per_m": 1.6, "outer_atoms_move_out_from_slab_middle_A": [{"As": -0.09}, {"Pd": -0.14}], "moment_within_spheres_of_topmost_atoms_μB": [{"Cr": 3.52}, {"Cr": 3.25}], "their_moment_within_spheres_in_the_crystal_μB": [{"Cr": 3.54}, {"Cr": 3.54}]}, "ground_state": {"method": "r²SCAN", "program": "dft", "energy_above_hull_meV_per_atom": 0, "magnetic_order": "antiferromagnetic"}, "notes_on_the_results": {"notes": ["Another cut of this face gives 1.21 J/m²."]}, "run_times": {"this_property": ["The learned potential PET-OMat, first guess at the structure, which DFT may not use (14 atoms): 10 s on 4 vCPUs (AMD EPYC).", "The learned potential PET-OMat, screening and relaxations of candidate slabs, 3 runs (at most 96 atoms): from 40 s (1 face) to 2.7 min (12 faces) on 16 vCPUs, summing to 4.2 min.", "r²SCAN relaxation in a fixed cell, 5 runs (spin-polarised, cell with vacuum): from 59 s (28 atoms, 49 k-points, 3 steps) to 9.2 min (84 atoms, 15 k-points, 4 steps) on 16 vCPUs (Intel Xeon), summing to 20 min.", "r²SCAN single point, 9 runs (spin-polarised): from 34 s (14 atoms, 10×10×10 k-mesh) to 9.8 min (84 atoms, 28 k-points, cell with vacuum) on 16 vCPUs, summing to 36 min.", "Together these used 16 vCPU-hours.", "These runs were for 5 cuts of its faces together."]}}